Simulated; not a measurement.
{"formula": "Ba2Mg3Pt2", "space_group": "C2/m", "property": "Bader charges", "method": {"name": "r²SCAN, with Bader's analysis of the density", "program": "our DFT code", "known_error": "In our tests on over 100 crystals, our DFT code's and VASP's mean charges of an element differed by 0.01 e in the median, and by about 0.3 e at most, in perchlorates, where our DFT code's match a calculation with all the electrons."}, "notes": ["Sites are numbered by element in the order of the structure's list, and are given only where an element's atoms differ by 0.05 e or more.", "A Bader charge is not an oxidation state: in a salt it's usually smaller, and in an alloy it also counts how the atoms share the space.", "Our own script averages the atoms' charges, and gives any maximum of the density on a bond between two like atoms of a non-metal or metalloid to those atoms.", "Electrons between the atoms, as in an electride, count as an atom's unless the density has a maximum there.", "The values leave out spin–orbit coupling."], "structure": {"cell": {"a": 11.782, "b": 4.367, "c": 8.169, "beta": 117.61}, "sites": [["Ba", "4i", 0.3613, 0, 0.2252], ["Mg", "2a", 0, 0, 0], ["Mg", "4i", 0.1547, 0, 0.427], ["Pt", "4i", 0.3617, 0, 0.7837]], "relaxed_in": "r²SCAN", "starting_structure": "a calculated one from the Alexandria database"}, "values": {"mean_charges_e": {"Ba": 1.07, "Mg": 1.15, "Pt": -2.8}, "charges_of_unlike_sites_e": {"Mg1": 1.3, "Mg2": 1.08}, "mean_basin_volumes_Å3": {"Ba": 30.2, "Mg": 12.5, "Pt": 44.1}}, "ground_state": {"method": "r²SCAN", "program": "our DFT code", "energy_above_hull_meV_per_atom": 43, "magnetic_order": "none"}, "run_times": {"this_property": ["Our DFT code, r²SCAN single point with Bader charges (7 atoms, 480 k-points): 10 s on 16 vCPUs (AMD EPYC)."]}}